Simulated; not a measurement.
{"series": "Films of AuCd (space group Pmma) with diffuse faces", "what_changes": "the face and the current's direction", "about": "These values are gathered from the members' own records, and the series may have further members that aren't given here. A pair of members is compared in the methods that have both. The methods disagree on it if two put it in opposite orders, each by more than any stated margin, and it's otherwise too close to tell if one is within that margin. Signs are counted likewise. A percentage is null where the mean size is within the margin. Agreement between methods doesn't show that they're right.", "quantities": [{"quantity": "the resistivity at 10 nm and 295 K, in µΩ cm", "methods_and_checks": ["Plane-wave PAW DFT, on perfect crystals, each at its functional's own 0 K lattice. Each film or square line is a flawless single crystal at 295 K, with the bulk's bands, and with walls that are assumed to scatter every electron diffusely. Grain boundaries, liners, surface states and confinement are left out, so the narrowest widths only show that model's limit. It's solved in the relaxation-time approximation, in which each state takes the transport time of the nearest patch of the Fermi surface in the bulk's full Boltzmann solution for scattering by phonons. A mean is over 192 evenly spread orientations, as for long grains in series. This model passed its lab check on elemental metals' films. With diffuse faces the main method differed from 16 measured rises in resistivity of thin single-crystal films, of 6 elemental metals and nearly all from one laboratory, by 39% on average (12 too low), where our limit for passing is 50%, and gave about half of the one magnet's. It differed from 12 less certain values by a factor of 1.5 on average. An earlier study of this model missed a stricter limit on more films. Lines are unchecked. No compound has a firm check. The indices count a conventional cell whose a, b and c are 4.79, 3.19 and 4.92 Å."], "members": [{"member": "(001), with the current along [010]", "r²SCAN": 11.9, "PBEsol": 9.9, "RPBE": 15.3, "r²SCAN with spin–orbit coupling": 14.1}, {"member": "(001), with the current at right angles to [010]", "r²SCAN": 11.0, "PBEsol": 9.25, "RPBE": 13.6, "r²SCAN with spin–orbit coupling": 12.5}, {"member": "(100), with the current along [010]", "r²SCAN": 12.2, "PBEsol": 10.1, "RPBE": 15.7, "r²SCAN with spin–orbit coupling": 14.5}, {"member": "(100), with the current at right angles to [010]", "r²SCAN": 12.9, "PBEsol": 11.1, "RPBE": 15.9, "r²SCAN with spin–orbit coupling": 15.0}, {"member": "(010), with the current along [100]", "r²SCAN": 11.5, "PBEsol": 9.97, "RPBE": 14.1, "r²SCAN with spin–orbit coupling": 13.1}, {"member": "(010), with the current at right angles to [100]", "r²SCAN": 13.6, "PBEsol": 12.3, "RPBE": 16.4, "r²SCAN with spin–orbit coupling": 15.8}, {"member": "(110), with the current along [001]", "r²SCAN": 13.3, "PBEsol": 11.7, "RPBE": 16.2, "r²SCAN with spin–orbit coupling": 15.5}, {"member": "(110), with the current at right angles to [001]", "r²SCAN": 11.2, "PBEsol": 9.24, "RPBE": 14.0, "r²SCAN with spin–orbit coupling": 12.9}, {"member": "(101), with the current along [010]", "r²SCAN": 13.5, "PBEsol": 11.4, "RPBE": 16.9, "r²SCAN with spin–orbit coupling": 15.7}, {"member": "(101), with the current at right angles to [010]", "r²SCAN": 12.2, "PBEsol": 10.5, "RPBE": 15.1, "r²SCAN with spin–orbit coupling": 14.2}, {"member": "(011), with the current along [100]", "r²SCAN": 11.2, "PBEsol": 9.35, "RPBE": 13.8, "r²SCAN with spin–orbit coupling": 12.8}, {"member": "(011), with the current at right angles to [100]", "r²SCAN": 11.9, "PBEsol": 9.77, "RPBE": 15.1, "r²SCAN with spin–orbit coupling": 14.0}, {"member": "(111), with the current along [1-10]", "r²SCAN": 11.2, "PBEsol": 9.27, "RPBE": 14.0, "r²SCAN with spin–orbit coupling": 12.9}, {"member": "(111), with the current at right angles to [1-10]", "r²SCAN": 12.2, "PBEsol": 10.5, "RPBE": 15.2, "r²SCAN with spin–orbit coupling": 14.3}], "agreement": {"margin": 0.1, "all methods": {"on_each_member's_sign": {"agree": 14, "disagree": 0}, "on_each_pair's_order": {"agree": 71, "disagree": 7, "too_close_to_tell": 13}}, "PBEsol against r²SCAN": {"on_each_member's_sign": {"agree": 14, "disagree": 0}, "on_each_pair's_order": {"agree": 77, "disagree": 2, "too_close_to_tell": 12}, "mean_difference": -1.82, "mean_absolute_difference_as_percent_of_the_mean_size": 15.0, "mean_absolute_difference_in_changes_between_members_as_percent_of_their_mean_size": 27.0}, "RPBE against r²SCAN": {"on_each_member's_sign": {"agree": 14, "disagree": 0}, "on_each_pair's_order": {"agree": 77, "disagree": 1, "too_close_to_tell": 13}, "mean_difference": 2.96, "mean_absolute_difference_as_percent_of_the_mean_size": 24.4, "mean_absolute_difference_in_changes_between_members_as_percent_of_their_mean_size": 33.9}, "r²SCAN with spin–orbit coupling against r²SCAN": {"on_each_member's_sign": {"agree": 14, "disagree": 0}, "on_each_pair's_order": {"agree": 82, "disagree": 0, "too_close_to_tell": 9}, "mean_difference": 1.96, "mean_absolute_difference_as_percent_of_the_mean_size": 16.2, "mean_absolute_difference_in_changes_between_members_as_percent_of_their_mean_size": 30.3}}}]}